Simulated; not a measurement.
{"series": "H in the O vacancy → the vacancy + H on a nearby anion, in a cell of charge +1, at the vacancy that O194 leaves in a stack of amorphous Al₂O₃ on amorphous InGa₃Zn₂O₈, and in stacks made from the same glass, by the channel's share of In among In and Ga", "what_changes": "the channel's share of In among In and Ga, and with it the glass's own bonds and built-in field, as it rearranged when its cations were replaced. So a change between members is partly an accident of this small cell, and needn't have the sign of the mean over a film", "about": "These values are gathered from the members' own records, and the series may have further members that aren't given here. A pair of members is compared in the methods that have both. The methods disagree on it if two put it in opposite orders, each by more than any stated margin, and it's otherwise too close to tell if one is within that margin. Signs are counted likewise. A percentage is null where the mean size is within the margin. Agreement between methods doesn't show that they're right.", "quantities": [{"quantity": "the barrier from the start, in eV", "methods_and_checks": ["Plane-wave PAW DFT, with waves that fade out about a cutoff of 510 eV and end at 561, the one k-point (¼, ¼, ¼) and 0.01 eV of Gaussian smearing. A learned potential proposed each route, and r²SCAN and HSE06 each relaxed its ends and its elastic band, unless a member's note says otherwise. The other hybrids are single points on HSE06's path, and the other functionals on r²SCAN's. Each member has its own lowest route, so the partner atoms can differ, as well as what the series changes. A route has a start and an end. Each is this route's own local minimum, with the reactants or the products side by side, and their lowest form can lie well under it. Against 10 measured activation energies of H₂'s reaction with dangling bonds and of the H's loss, with zero-point terms, HSE06 was 0.35 eV off on average (16% of their size). That missed our marks, but beat predicting no change between like cases. The others' mean misses were: HISS 0.36 eV (17%), r²SCAN 0.39 eV (18%). At the Si and Ge of a channel, its barriers counted from H₂ in the gas were on average 0.33 eV too low (21%), and its energies to free an H atom 0.48 eV too high (18%). Some of the measured barriers count from H₂ dissolved in the oxide, which could move that first error by 0.1 eV (6%) either way. Those are all in Si, SiGe, SiC or SiO₂, and no other material's, passivant's or step's energy was checked."], "members": [{"member": "25%: a vacancy of O, with amorphous InGa₃Zn₂O₈", "HSE06": 1.84, "HISS": 2.07, "r²SCAN": 1.92}, {"member": "50%: a vacancy of O, with amorphous InGaZnO₄", "note": "In HSE06 an atom over 5 Å away moves by over 0.4 Å between the ends, so the energies may include a change in the stack itself. In HSE06 the path passes a well of at least 0.32 eV, so it is more than one step, and only one of its tops was climbed. In r²SCAN another route's end, with the products placed otherwise, lies 0.33 eV under this one's, so the barrier from there is that much higher. The two paths differ in whether Al162–O239, Al177–O207 and Al177–Al181 change, so some of the functionals' spread may come from that.", "HSE06": 2.3, "HISS": 2.52, "r²SCAN": 2.53}, {"member": "75%: a vacancy of O, with amorphous In₃GaZn₂O₈", "note": "In r²SCAN another route's end, with the products placed otherwise, lies 0.50 eV under this one's, so the barrier from there is that much higher.", "HSE06": 1.98, "HISS": 2.22, "r²SCAN": 2.01}], "agreement": {"margin": 0.05, "all methods": {"on_each_member's_sign": {"agree": 3, "disagree": 0}, "on_each_pair's_order": {"agree": 3, "disagree": 0}}, "HISS against HSE06": {"on_each_member's_sign": {"agree": 3, "disagree": 0}, "on_each_pair's_order": {"agree": 3, "disagree": 0}, "mean_difference": 0.23, "mean_absolute_difference_as_percent_of_the_mean_size": 11.3, "mean_absolute_difference_in_changes_between_members_as_percent_of_their_mean_size": 4.3}, "r²SCAN against HSE06": {"on_each_member's_sign": {"agree": 3, "disagree": 0}, "on_each_pair's_order": {"agree": 3, "disagree": 0}, "mean_difference": 0.113, "mean_absolute_difference_as_percent_of_the_mean_size": 5.6, "mean_absolute_difference_in_changes_between_members_as_percent_of_their_mean_size": 43.5}}}, {"quantity": "the reverse barrier, in eV", "methods_and_checks": ["Plane-wave PAW DFT, with waves that fade out about a cutoff of 510 eV and end at 561, the one k-point (¼, ¼, ¼) and 0.01 eV of Gaussian smearing. A learned potential proposed each route, and r²SCAN and HSE06 each relaxed its ends and its elastic band, unless a member's note says otherwise. The other hybrids are single points on HSE06's path, and the other functionals on r²SCAN's. Each member has its own lowest route, so the partner atoms can differ, as well as what the series changes. A route has a start and an end. Each is this route's own local minimum, with the reactants or the products side by side, and their lowest form can lie well under it. Against 10 measured activation energies of H₂'s reaction with dangling bonds and of the H's loss, with zero-point terms, HSE06 was 0.35 eV off on average (16% of their size). That missed our marks, but beat predicting no change between like cases. The others' mean misses were: HISS 0.36 eV (17%), r²SCAN 0.39 eV (18%). At the Si and Ge of a channel, its barriers counted from H₂ in the gas were on average 0.33 eV too low (21%), and its energies to free an H atom 0.48 eV too high (18%). Some of the measured barriers count from H₂ dissolved in the oxide, which could move that first error by 0.1 eV (6%) either way. Those are all in Si, SiGe, SiC or SiO₂, and no other material's, passivant's or step's energy was checked."], "members": [{"member": "25%: a vacancy of O, with amorphous InGa₃Zn₂O₈", "HSE06": 0.9, "HISS": 0.96, "r²SCAN": 0.77}, {"member": "50%: a vacancy of O, with amorphous InGaZnO₄", "note": "In HSE06 an atom over 5 Å away moves by over 0.4 Å between the ends, so the energies may include a change in the stack itself. In HSE06 the path passes a well of at least 0.32 eV, so it is more than one step, and only one of its tops was climbed. In r²SCAN another route's end, with the products placed otherwise, lies 0.33 eV under this one's, so the barrier from there is that much higher. The two paths differ in whether Al162–O239, Al177–O207 and Al177–Al181 change, so some of the functionals' spread may come from that.", "HSE06": 1.01, "HISS": 1.19, "r²SCAN": 1.14}, {"member": "75%: a vacancy of O, with amorphous In₃GaZn₂O₈", "note": "In r²SCAN another route's end, with the products placed otherwise, lies 0.50 eV under this one's, so the barrier from there is that much higher.", "HSE06": 0.74, "HISS": 0.77, "r²SCAN": 0.6}], "agreement": {"margin": 0.05, "all methods": {"on_each_member's_sign": {"agree": 3, "disagree": 0}, "on_each_pair's_order": {"agree": 3, "disagree": 0}}, "HISS against HSE06": {"on_each_member's_sign": {"agree": 3, "disagree": 0}, "on_each_pair's_order": {"agree": 3, "disagree": 0}, "mean_difference": 0.09, "mean_absolute_difference_as_percent_of_the_mean_size": 10.2, "mean_absolute_difference_in_changes_between_members_as_percent_of_their_mean_size": 55.6}, "r²SCAN against HSE06": {"on_each_member's_sign": {"agree": 3, "disagree": 0}, "on_each_pair's_order": {"agree": 3, "disagree": 0}, "mean_difference": -0.0467, "mean_absolute_difference_as_percent_of_the_mean_size": 15.1, "mean_absolute_difference_in_changes_between_members_as_percent_of_their_mean_size": 100.0}}}, {"quantity": "the reaction energy, in eV", "methods_and_checks": ["Plane-wave PAW DFT, with waves that fade out about a cutoff of 510 eV and end at 561, the one k-point (¼, ¼, ¼) and 0.01 eV of Gaussian smearing. A learned potential proposed each route, and r²SCAN and HSE06 each relaxed its ends and its elastic band, unless a member's note says otherwise. The other hybrids are single points on HSE06's path, and the other functionals on r²SCAN's. Each member has its own lowest route, so the partner atoms can differ, as well as what the series changes. A route has a start and an end. Each is this route's own local minimum, with the reactants or the products side by side, and their lowest form can lie well under it. Against 10 measured activation energies of H₂'s reaction with dangling bonds and of the H's loss, with zero-point terms, HSE06 was 0.35 eV off on average (16% of their size). That missed our marks, but beat predicting no change between like cases. The others' mean misses were: HISS 0.36 eV (17%), r²SCAN 0.39 eV (18%). At the Si and Ge of a channel, its barriers counted from H₂ in the gas were on average 0.33 eV too low (21%), and its energies to free an H atom 0.48 eV too high (18%). Some of the measured barriers count from H₂ dissolved in the oxide, which could move that first error by 0.1 eV (6%) either way. Those are all in Si, SiGe, SiC or SiO₂, and no other material's, passivant's or step's energy was checked."], "members": [{"member": "25%: a vacancy of O, with amorphous InGa₃Zn₂O₈", "HSE06": 0.94, "HISS": 1.12, "r²SCAN": 1.15}, {"member": "50%: a vacancy of O, with amorphous InGaZnO₄", "note": "In HSE06 an atom over 5 Å away moves by over 0.4 Å between the ends, so the energies may include a change in the stack itself. In HSE06 the path passes a well of at least 0.32 eV, so it is more than one step, and only one of its tops was climbed. In r²SCAN another route's end, with the products placed otherwise, lies 0.33 eV under this one's, so the barrier from there is that much higher. The two paths differ in whether Al162–O239, Al177–O207 and Al177–Al181 change, so some of the functionals' spread may come from that.", "HSE06": 1.3, "HISS": 1.32, "r²SCAN": 1.38}, {"member": "75%: a vacancy of O, with amorphous In₃GaZn₂O₈", "note": "In r²SCAN another route's end, with the products placed otherwise, lies 0.50 eV under this one's, so the barrier from there is that much higher.", "HSE06": 1.24, "HISS": 1.46, "r²SCAN": 1.41}], "agreement": {"margin": 0.05, "all methods": {"on_each_member's_sign": {"agree": 3, "disagree": 0}, "on_each_pair's_order": {"agree": 2, "disagree": 1}}, "HISS against HSE06": {"on_each_member's_sign": {"agree": 3, "disagree": 0}, "on_each_pair's_order": {"agree": 2, "disagree": 1}, "mean_difference": 0.14, "mean_absolute_difference_as_percent_of_the_mean_size": 12.1, "mean_absolute_difference_in_changes_between_members_as_percent_of_their_mean_size": 55.6}, "r²SCAN against HSE06": {"on_each_member's_sign": {"agree": 3, "disagree": 0}, "on_each_pair's_order": {"agree": 2, "disagree": 0, "too_close_to_tell": 1}, "mean_difference": 0.153, "mean_absolute_difference_as_percent_of_the_mean_size": 13.2, "mean_absolute_difference_in_changes_between_members_as_percent_of_their_mean_size": 36.1}}}]}